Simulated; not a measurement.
{"material": "amorphous B₄₄Si₂₅Ge₂₃P₈ oxide", "family": "silicate glasses and oxynitrides", "design": {"base": "B", "second": "Si", "second_percent": 25, "third": "P", "third_percent": 8, "fourth": "Ge", "fourth_percent": 23, "nitrogen": 0}, "nominal_atomic_percent": {"B": 15.6, "Ge": 8.16, "O": 64.54, "P": 2.84, "Si": 8.87}, "method": "One cell of this glass, which learned potentials quenched from the melt and DFT then relaxed. One cell's values scatter about the glass's. Springs kept the hot anions from pairing. So fast a quench leaves more disorder than a real glass has, and the composition may really crystallise or unmix. VASP then calculated the cells in r²SCAN+rVV10 at one k-point, without spin. A cell counts as relaxed if no force is over 0.15 eV/Å. A learned potential proposes how the ions follow a strain or a field, and directions in which it slides are pinned. That can leave one cell's modulus a fifth too high. The moduli are Voigt's averages, an upper bound. Neighbours are counted within 1.32 times the cation's usual distance to its three nearest anions, and their means are over the cations. The mean bond length averages each kind of bond's median. The formation energy is from the elements' crystals and molecules, whose runs had their own cutoff and k-meshes, with no correction. The electrons' responses are plain r²SCAN's. The spectrum is of independent electrons on a finer mesh, with the empty bands raised by HSE06's shift. Tauc's line is fitted where α is 30,000 to 200,000 per cm, and no gap is given where it ends well below the cells' lowest transitions. The index is at 633 nm, from ε∞ in a finite field, with that spectrum's dispersion.", "check_against_measurements": {"summary": "Against measurements on dense films and bulk glasses of oxides and oxynitrides, this method's mean error, and its root-mean-square error in a change, were: density 1% low and 5% (45 cases); Young's modulus 18% low and 21% (29 cases); index 1% high and 3% (34 cases); dielectric constant κ 3% low and 37% (76 cases); Tauc gap 13% low and 23% (31 cases, and 1 with no value). Over amorphous materials of all sorts, they were 1% high and 2% for 50 bond lengths, and 1% high and 13% for 53 coordination numbers. No formation energy or thermal conductivity was compared.", "properties": {"density": {"bar": "met", "least_change_taken_as_resolved": "12%"}, "Young's modulus": {"bar": "missed, with an error in a change of 21% (23% among films), against a bar of 11% and 64% for predicting no change", "least_change_taken_as_resolved": "26%"}, "refractive index": {"bar": "missed, with an error in a change of 4.1% among films, against a bar of 3.5% and 19% for predicting no change", "least_change_taken_as_resolved": "7%"}, "dielectric constant κ": {"bar": "missed, with an error in a change of 37% (45% among films), against a bar of 15% and 90% for predicting no change", "least_change_taken_as_resolved": "57%"}, "Tauc gap": {"bar": "missed, with an error in a change of 23%, against a bar of 9% and 39% for predicting no change", "least_change_taken_as_resolved": "26%"}, "mean bond length": {"bar": "missed, with an error in a change of 2.7% among films, against a bar of 2% and 22% for predicting no change", "least_change_taken_as_resolved": "4%"}, "mean coordination number": {"bar": "missed, with an error in a change of 13% (15% among films), against a bar of 10% and 69% for predicting no change", "least_change_taken_as_resolved": "17%"}}}, "atoms_in_the_cell": {"B": 15, "Ge": 8, "O": 62, "P": 3, "Si": 8}, "density_g_per_cm3": 2.69, "youngs_modulus_gpa": 48.961, "mean_coordination": 3.647, "mean_bond_length_angstrom": 1.553, "formation_energy_ev_per_atom": -2.414, "static_dielectric_constant": 4.711, "refractive_index": 1.544, "tauc_gap_ev": 6.578, "bulk_modulus_gpa": 28.034, "shear_modulus_gpa": 20.25, "electronic_dielectric_constant": 2.353, "hse06_gap_between_levels_at_gamma_ev": 6.072, "failures": [], "structure_from_the_learned_potential": {"cubic_cell_side_angstrom": 10.933, "positions_angstrom": {"B": [[9.443, 6.885, 2.626], [4.487, 7.946, 6.269], [0.225, 0.256, 7.823], [9.567, 8.134, 0.513], [9.305, 2.114, 3.761], [8.391, 6.441, 4.895], [0.656, 0.826, 3.974], [2.513, 6.599, 1.715], [0.381, 9.181, 6.508], [3.764, 1.879, 10.815], [7.184, 5.775, 8.618], [1.969, 4.18, 1.736], [2.529, 0.966, 7.622], [4.308, 10.485, 8.765], [4.996, 5.226, 9.902]], "Ge": [[3.351, 10.23, 0.384], [4.381, 7.261, 3.544], [7.448, 8.074, 6.91], [8.962, 4.689, 7.034], [2.505, 4.141, 9.841], [4.267, 3.965, 3.22], [10.306, 9.348, 3.863], [1.356, 7.888, 10.504]], "O": [[4.308, 10.054, 1.826], [3.826, 7.864, 5.085], [2.212, 5.869, 6.856], [5.766, 3.391, 2.481], [7.278, 10.904, 9.866], [7.335, 3.144, 0.366], [9.208, 9.373, 0.013], [3.817, 3.143, 4.691], [3.708, 8.009, 7.394], [1.565, 7.529, 8.834], [10.652, 7.515, 10.894], [3.149, 3.404, 1.998], [4.77, 5.577, 3.698], [8.715, 0.907, 0.797], [2.86, 0.955, 0.296], [0.593, 10.538, 3.347], [1.194, 8.131, 6.299], [2.179, 5.476, 2.358], [8.862, 7.536, 1.499], [5.766, 8.211, 3.03], [8.511, 6.388, 3.575], [5.045, 1.915, 0.385], [7.504, 10.719, 5.606], [3.132, 7.619, 2.391], [7.808, 9.486, 7.824], [10.59, 5.26, 6.974], [7.506, 1.338, 7.809], [9.822, 0.614, 7.953], [1.337, 4.054, 8.559], [7.819, 4.569, 8.383], [3.072, 0.008, 8.414], [0.77, 3.572, 2.478], [1.163, 1.21, 7.775], [8.461, 7.667, 5.552], [4.46, 9.87, 9.976], [9.86, 3.361, 0.833], [3.756, 5.306, 9.356], [1.805, 9.456, 0.189], [5.215, 4.597, 0.163], [1.587, 4.173, 0.35], [10.421, 1.528, 4.209], [10.498, 7.763, 3.227], [3.193, 1.64, 6.662], [0.491, 9.874, 7.695], [9.285, 2.887, 7.02], [8.159, 5.259, 5.614], [5.395, 10.693, 7.955], [1.829, 1.325, 4.446], [3.45, 2.669, 9.746], [6.89, 9.755, 1.168], [7.854, 6.85, 8.107], [8.065, 1.531, 3.822], [10.157, 5.542, 2.109], [5.839, 7.935, 6.307], [2.364, 6.73, 0.36], [9.324, 3.407, 3.239], [8.706, 10.059, 3.432], [9.116, 2.386, 9.507], [6.009, 5.891, 9.255], [10.426, 9.637, 5.594], [1.459, 3.542, 5.92], [6.307, 10.804, 3.403]], "P": [[7.656, 0.03, 4.174], [8.923, 1.85, 8.078], [10.292, 4.054, 2.182]], "Si": [[6.962, 10.761, 8.302], [5.788, 9.665, 2.324], [5.812, 3.259, 0.874], [2.19, 7.403, 7.369], [8.026, 10.428, 0.272], [8.722, 2.405, 0.186], [1.18, 4.648, 7.071], [2.545, 2.451, 5.391]]}}, "structure_relaxed_by_dft": {"cubic_cell_side_angstrom": 10.821, "positions_angstrom": {"B": [[9.445, 6.934, 2.466], [4.379, 8.093, 5.736], [0.072, 0.232, 7.688], [9.425, 8.078, 0.257], [9.224, 1.976, 3.833], [8.491, 6.526, 4.829], [0.79, 0.885, 3.915], [2.384, 6.33, 1.539], [0.33, 9.016, 6.324], [3.717, 1.758, 10.726], [6.807, 5.935, 8.408], [1.972, 3.938, 1.909], [2.428, 0.824, 7.684], [4.154, 10.262, 8.823], [4.973, 5.109, 10.069]], "Ge": [[3.237, 10.016, 0.542], [4.377, 7.06, 3.209], [7.098, 8.276, 6.634], [8.976, 4.84, 6.77], [2.539, 4.038, 9.862], [4.311, 3.79, 3.391], [10.436, 9.309, 3.525], [1.243, 7.793, 10.306]], "O": [[4.213, 9.952, 1.997], [3.636, 7.788, 4.621], [2.381, 5.812, 6.892], [5.769, 3.136, 2.635], [7.245, 0.234, 9.835], [7.201, 3.149, 0.39], [9.109, 9.407, 0.052], [3.979, 3.077, 4.95], [3.736, 8.119, 6.943], [1.972, 7.705, 8.759], [10.352, 7.587, 10.184], [3.062, 3.129, 2.371], [4.826, 5.448, 3.665], [8.73, 1.043, 0.849], [2.778, 0.857, 0.308], [0.776, 10.575, 3.114], [1.144, 7.949, 6.239], [2.221, 5.295, 2.379], [8.855, 7.337, 1.237], [5.797, 7.976, 2.736], [8.563, 7.024, 3.594], [4.964, 1.802, 0.489], [7.729, 10.042, 5.545], [3.311, 7.302, 1.836], [7.536, 9.394, 7.916], [10.628, 5.293, 6.931], [7.299, 1.394, 7.652], [9.588, 0.706, 7.777], [1.344, 4.074, 8.605], [7.924, 5.148, 8.097], [2.885, 10.63, 8.463], [0.671, 3.468, 2.593], [1.069, 1.124, 7.768], [8.425, 7.344, 5.958], [4.339, 9.614, 10.018], [9.742, 3.515, 0.785], [3.757, 5.274, 9.462], [1.698, 9.205, 0.413], [4.974, 4.48, 0.489], [1.701, 3.778, 0.511], [10.402, 1.483, 4.231], [10.661, 7.799, 2.724], [3.17, 1.494, 6.779], [0.246, 9.729, 7.502], [9.043, 3.003, 6.889], [8.528, 5.157, 5.112], [5.219, 10.667, 8.063], [1.934, 1.327, 4.485], [3.466, 2.551, 9.632], [6.78, 9.85, 1.163], [6.415, 7.027, 7.746], [8.032, 1.334, 4.155], [9.944, 5.448, 2.375], [5.699, 8.39, 5.584], [1.725, 6.369, 0.346], [9.098, 3.164, 3.127], [8.767, 9.975, 3.204], [8.916, 2.499, 9.346], [6.149, 5.481, 9.523], [10.443, 9.475, 5.265], [1.55, 3.485, 5.992], [6.322, 10.503, 3.54]], "P": [[7.727, 10.609, 4.181], [8.71, 1.947, 7.925], [10.113, 3.977, 2.237]], "Si": [[6.795, 10.747, 8.337], [5.739, 9.534, 2.326], [5.723, 3.135, 1.021], [2.309, 7.39, 7.232], [7.975, 10.489, 0.334], [8.626, 2.51, 0.161], [1.288, 4.639, 7.095], [2.637, 2.377, 5.513]]}}, "run_times": ["melt and quench on the learned potential PET-MAD-S 1.6 (with VASP's single points, to correct its pressure), 6 runs (96 to 99 atoms): 6,973 to 16,459 s each on 4 vCPUs (AMD EPYC).", "r²SCAN+rVV10 relaxation in VASP, 6 runs (96 to 99 atoms): 536 to 3,771 s each on 16 vCPUs (AMD EPYC).", "r²SCAN response to a field in VASP, 4 runs (96 to 99 atoms): 1,047 to 2,375 s each on 16 vCPUs (AMD EPYC).", "r²SCAN response to a field in VASP (again, by damped steps, as the Born charges had missed their sum rule), 3 runs (96 to 99 atoms): 1,697 to 2,424 s each on 16 vCPUs (AMD EPYC).", "r²SCAN+rVV10 force constants in VASP, 4 runs (96 to 99 atoms): 1,103 to 1,396 s each on 16 vCPUs (AMD EPYC).", "r²SCAN+rVV10 elastic constants in VASP, 6 runs (96 to 99 atoms): 1,886 to 3,614 s each on 16 vCPUs (AMD EPYC, Intel Xeon).", "HSE06 levels in VASP, 4 runs (96 to 99 atoms): 181 to 223 s each on 16 vCPUs (AMD EPYC).", "r²SCAN optical spectrum in VASP, 4 runs (96 to 99 atoms): 541 to 810 s each on 16 vCPUs (AMD EPYC, Intel Xeon)."]}